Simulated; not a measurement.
{"formula": "ZnSnP2", "space_group": "I-42d", "property": "point defect", "of": {"defect": "P vacancy"}, "method": {"name": "DD-RSH-CAM supercell at one k-point, with the atoms held where r²SCAN left them after a search in PBEsol, and corrected for its size", "program": "VASP 6.6.1, with our DFT code for the band gap and the permittivities, and pydefect 0.10.1 for the correction", "known_error": "Seven anion vacancies' levels were 0.2 eV from measured ones on average."}, "notes": ["Charges from +3 to −1 were calculated, in a supercell of 48 atoms whose images lie 10.6 Å apart. There, at one mean-value k-point, away from Γ, VASP relaxed twelve defect structures with PBEsol, and then, with r²SCAN, the best at each charge that the defect held. A relaxation stops, often at its first step in the second functional, once it is predicted to gain under 4 meV more in the first or 8 meV in the second, and that gain is counted. One that runs out of steps may have up to 50 meV left. The size correction (after Kumagai and Oba) uses a static permittivity of 12.7 to 13.0 by axis.", "The remaining notes are on the crystal's structure and ground state.", "The gap in r²SCAN is typically 20 to 30% too narrow, by our tests."], "values": {"host_band_gap_eV": 1.75, "stable_charges": [1, 0, -1], "transition_levels": [{"charges": "+1/0", "above_valence_band_eV": 0.6, "below_conduction_band_eV": 1.15}, {"charges": "0/-1", "above_valence_band_eV": 1.0, "below_conduction_band_eV": 0.75}]}, "structure": {"cell": {"a": 5.65, "c": 11.325}, "sites": [["Zn", "4a", 0, 0, 0], ["Sn", "4b", 0, 0, 0.5], ["P", "8d", 0.2283, 0.25, 0.125]], "relaxed_in": "r²SCAN", "starting_structure": "a calculated one from the Materials Project"}, "ground_state": {"method": "r²SCAN", "program": "our DFT code", "energy_above_hull_meV_per_atom": 0, "magnetic_order": "none"}, "notes_on_the_results": {"notes": ["VASP then ran DD-RSH-CAM on three of the defect's structures and on the perfect cell, with the atoms held. Those are the states that were stable in r²SCAN or might become so, and the hybrid hasn't tested any other charge. The valence-band top is the perfect cell's highest level, moved by r²SCAN's step from its k-point to the true top, and the gap of 1.8 eV is DD-RSH-CAM's by our DFT code. These values leave out spin–orbit coupling, which narrows the ground state's gap by 0.02 eV. DD-RSH-CAM's share of exact exchange falls from 100% at short range to 10% at long range, which is the inverse of the crystal's electronic permittivity, and is half way between at 0.4 Å.", "As the Fermi level rises through the gap, the defect's charge goes from +1 to 0, then −1. (+1/0) lies 0.60 eV above the valence-band top and 1.15 eV below the conduction-band bottom. (0/−1) lies 1.00 eV above the valence-band top and 0.75 eV below the conduction-band bottom.", "Counting from the valence-band top, the study from r²SCAN's energies, in HSE06's gap of 1.7 eV, has (+1/0) at 0.50 eV; (0/−1) at 0.93 eV. That puts (+1/0) 1.17 eV and (0/−1) 0.74 eV below HSE06's conduction-band bottom.", "At a charge of +1, its 2 nearest Zn (at first 2.38 Å away) move about 0.45 Å outwards, and its 2 nearest Sn (at first 2.52 Å away) move about 0.25 Å inwards. At a charge of 0, with one unpaired electron and 51% of the atoms' spin on two Sn, its 2 nearest Zn (at first 2.38 Å away) move about 0.4 Å outwards, and its 2 nearest Sn (at first 2.52 Å away) move about 0.35 Å inwards. At a charge of −1, its 2 nearest Zn (at first 2.38 Å away) move about 0.35 Å outwards, and its 2 nearest Sn (at first 2.52 Å away) move about 0.4 Å inwards."]}, "run_times": {"this_property": ["Our DFT code, r²SCAN DFPT permittivity and Born charges with their ground state (8 atoms, 147 k-points, 8×8×8 k-mesh for the density and further k-points of its own for the field's response): 27 s on 16 vCPUs (AMD EPYC).", "Our DFT code, RPA@r²SCAN dielectric matrix at one q-point with its ground state (8 atoms, 4 k-points, 754 empty bands, 150 eV screening cutoff): 13 s on 16 vCPUs (AMD EPYC).", "Our DFT code, DD-RSH-CAM single point (8 atoms, 75 k-points): 29 s on 16 vCPUs (AMD EPYC).", "Our DFT code, DD-RSH-CAM's screened stand-in single point with band energies (8 atoms, 75 k-points, bands at 2 k-points): 41 s on 16 vCPUs (AMD EPYC).", "Our DFT code, r²SCAN single point (8 atoms, 75 k-points): 4 s on 4 vCPUs (AMD EPYC 9R45).", "Our DFT code, HSE06 single point with band energies (8 atoms, 75 k-points, bands at 2 k-points): 29 s on 16 vCPUs (AMD EPYC).", "Our DFT code, r²SCAN single point with band energies (8 atoms, 5×5×5 k-mesh, bands at 4 k-points): 10 s on 4 vCPUs (AMD EPYC).", "Our DFT code, r²SCAN DFPT Γ-point phonons, permittivity and Born charges with their ground state (8 atoms, 147 k-points, 8×8×8 k-mesh for the density and further k-points of its own for the field's response): 30 s on 16 vCPUs (AMD EPYC).", "pydefect, finite-size charge corrections, 13 runs: 2 s each on 4 vCPUs, summing to 26 s.", "Its runs, timed or not, include those on the perfect crystal, and the semilocal search for the defect's structures."]}}